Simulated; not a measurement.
{"formula": "KHgUBr6", "space_group": "P-31c", "property": "magnetic ordering temperature, exchange couplings and magnons", "method": {"name": "r²SCAN+U (U = 1 eV on uranium) fit to collinear orders' energies, with a classical Monte Carlo", "program": "The DFT code and UppASD 6.0.2", "known_error": "Our tests had too few crystals with such spins to give its error."}, "notes": ["These values belong to the calculated collinear order, which may well not be the real one, and another order would have others.", "The couplings are from the energies of collinear orders, with the relaxed crystal held. 9 runs were made, in cells of up to 36 atoms. The k-meshes have 12 to 24 points.", "The Curie–Weiss temperature is much rougher than an ordering temperature, and can have the wrong sign where couplings compete.", "With the same couplings, quantum spins S would have mean-field and Curie–Weiss temperatures (S + 1)/S times as large as these classical ones.", "With a U the couplings and magnons may still be too strong. Classical spins order too low, which can hide that in the temperature.", "The remaining notes are on the crystal's structure and ground state.", "The ground state's moments on uranium are the spins alone, without the orbital moments that spin–orbit coupling brings. The real moments on uranium, and their order, may be quite different, or they may vanish.", "In our tests on UO₂, CeO₂ and CeF₃, the gap in r²SCAN+U was about 1 to 3 eV too narrow (against the measured gaps in Chen and Kaltsoyannis, J. Phys. Chem. C 126, 11426, 2022; Lukens et al., Chemical Science, 2023; and Itoh et al., Journal of Luminescence, 2009).", "With spin–orbit coupling a gap in r²SCAN+U is usually too narrow, so it needn't be nearer the real one than the gap without.", "r²SCAN+U can choose the wrong magnetic order, or give one to a crystal that really has none."], "caution": "Some of these results are doubtful; see the notes after them.", "values": {"neel_temperature_K": null}, "structure": {"cell": {"a": 8.155, "c": 13.298}, "sites": [["K", "2c", "1/3", "2/3", 0.25], ["Hg", "2b", 0, 0, 0], ["U", "2d", "2/3", "1/3", 0.25], ["Br", "12i", 0.0594, 0.3984, 0.6324]], "relaxed_in": "r²SCAN+U (U = 1 eV on uranium)", "starting_structure": "a calculated one from the Alexandria database"}, "ground_state": {"method": "r²SCAN+U", "program": "dft", "energy_above_hull_meV_per_atom": 132, "magnetic_order": "antiferromagnetic"}, "notes_on_the_results": {"notes": ["The fit is too poor for any of the figures below to be given as a value. Such a misfit comes from couplings of more than two spins, from orbitals that are filled differently in different orders, or from longer couplings than could be fitted.", "They are fitted to E = −Σ J e·e over pairs of unit vectors, so a positive J favours parallel spins. There are 2 couplings, out to 8.2 Å, which take in those of longer bonds. Of the couplings, 1 is too small to tell from none, and taken as none. The fit misses the energies by 1.2 meV per spin, where those energies span 4.9 meV per spin. The spins are U 1.0 μB, as their shares of the net moment when all are parallel. Spin–orbit coupling is left out, and the functional describes the f moments of U badly, so what follows may be far from the truth.", "The chief couplings in meV, each with the first atom's number of such neighbours and how their spins lie: U–U −0.66 (6 at 8.16 Å, 67% opposed).", "All of one atom's couplings add up to: U +1.32 meV. In such a sum each counts as positive where it favours this order. In the model, parallel spins lie 2.6 meV per spin above this order, with the structure held.", "Cooled in UppASD, the model ends in a spiral or canted state, 0.33 meV per spin below this order. That gain is 33.3% of the cooled state's energy. In that state the U–U pairs at 8.16 Å that are parallel in this order have a mean cosine of −0.50, and the U–U pairs at 8.16 Å that are opposed in this order have a mean cosine of −0.50. The gain is under twice what the fit misses its own energies by, so it doesn't show which state is really lower.", "In a classical Monte Carlo (UppASD) the cooled state orders at 2.4 K, against 7.7 K in mean field. That state isn't the collinear order that was calculated. In one direction its order has next to no stiffness, since its layers or chains are hardly coupled or since couplings cancel, and a lone layer or chain of such spins never quite orders. So the Monte Carlo's figure is only an estimate: the temperature at which the order spreads across the finite sample that was simulated, or across one of its layers. Whether and where the real crystal orders would depend on its anisotropy and on quantum fluctuations, which are left out. The Curie–Weiss temperature is −15 K for these classical spins.", "The remaining notes are on the crystal's structure and ground state.", "The ground state's band edges weren't searched for again with spin–orbit coupling, so its gap with that may be too wide."]}, "run_times": {"this_property": ["r²SCAN+U single point, 7 runs (36 atoms, 12 k-points, spin-polarised): 65 s to 2.0 min each on 16 vCPUs (Intel Xeon), summing to 10 min.", "r²SCAN+U single point, 2 runs (18 atoms, 24 k-points, spin-polarised): 2.0 to 3.6 min each on 4 vCPUs (Intel Xeon).", "UppASD, classical Heisenberg Monte Carlo temperature scan with the model's ground state (4 spins and 12 couplings per cell, supercells of some thousands of spins): 85 s on 16 vCPUs (AMD EPYC).", "Together these used 3.5 vCPU-hours."]}}